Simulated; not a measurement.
{"formula": "Zn2InGaO5", "space_group": "P6_3/mmc", "property": "surface energy and band edges", "of": {"face": "(1 0 -1 1)", "terminations": ["O, with Zn at 0.32 Å, O at 0.57 Å, O at 0.70 Å, Ga at 0.95 Å and O at 1.19 Å beneath it as cut", "O, with Zn at 0.25 Å, O at 0.57 Å, In at 0.81 Å, Zn at 0.90 Å and O at 1.14 Å beneath it as cut"]}, "method": {"name": "r²SCAN on a slab", "program": "dft"}, "notes": ["The cut isn't flat, but goes round some atoms.", "The cut breaks 6.7 Zn–O (2.00 Å), 5.4 In–O (2.19 Å) and 2.7 Ga–O (1.91 Å) bonds per nm², besides 1.3 Zn–O (2.56 Å) contacts, for the two new faces together.", "The slab's two sides differ, so its energy and stress are their means, and any pair of numbers is in the order of the terminations.", "The slab is bare and stoichiometric. A learned potential (PET-OMat) chose its cut.", "The remaining notes are on the crystal's structure and ground state.", "The gap of an oxide of Zn, Cd, In or tetravalent Sn in r²SCAN is often half the real one."], "caution": "Some of these results are doubtful; see the notes after them.", "structure": {"cell": {"a": 3.3, "c": 22.372}, "sites": [["Zn", "4f", "1/3", "2/3", 0.1357], ["In", "2a", 0, 0, 0], ["Ga", "2b", 0, 0, 0.25], ["O", "2c", "1/3", "2/3", 0.25], ["O", "4e", 0, 0, 0.1623], ["O", "4f", "1/3", "2/3", 0.0482]], "relaxed_in": "r²SCAN", "starting_structure": "a calculated one from the Materials Project", "slab": {"atoms": 108, "thickness_A": 17.0, "surface_cell": {"a": 3.3, "b": 22.61, "gamma": 85.8}}}, "values": {"mean_surface_energy_J_per_m2": null, "ionisation_energy_eV": null, "electron_affinity_eV": null}, "ground_state": {"method": "r²SCAN", "program": "dft", "energy_above_hull_meV_per_atom": 16, "magnetic_order": "none"}, "notes_on_the_results": {"notes": ["As cut, the slab has an electric field inside, from a polar cut or from charge that passes between its sides, and it wasn't relaxed. Another termination of this face needn't have one. Such a field tilts a slab's levels, and makes its energy depend on its thickness. So its figures are unreliable, and none is given as a value."], "on_the_method": {"known_error": "None applies, since it gives no value."}}, "run_times": {"this_property": ["The learned potential PET-OMat, first guess at the structure, which DFT may not use (18 atoms): 11 s on 4 vCPUs (AMD EPYC).", "The learned potential PET-OMat, screening and relaxations of candidate slabs, 5 runs: from 55 s (at most 128 atoms, 1 face) to 4.7 min (at most 200 atoms, 5 faces) on 16 vCPUs, summing to 14 min.", "r²SCAN relaxation in a fixed cell, 6 runs (cell with vacuum): from 32 s (72 atoms, 5 k-points, 5 steps) to 1.9 min (198 atoms, 3 k-points, 5 steps) on 16 vCPUs, summing to 5.9 min.", "r²SCAN single point, 6 runs: from 12 s (18 atoms, 60 k-points) to 62 s (72 atoms, 4 k-points, cell with vacuum) on 4 vCPUs, summing to 3.4 min.", "r²SCAN single point, 12 runs: from 25 s (72 atoms, 7 k-points, cell with vacuum) to 8.0 min (108 atoms, 51 k-points, cell with vacuum) on 16 vCPUs (AMD EPYC), summing to 24 min.", "r²SCAN single point with band energies, 3 runs (cell with vacuum): from 79 s (108 atoms, 7 k-points, bands at 16 k-points) to 3.4 min (198 atoms, 4 k-points, bands at 13 k-points) on 16 vCPUs (AMD EPYC), summing to 6.2 min.", "r²SCAN single point with band energies (18 atoms, 49 k-points, bands at 1 k-point): 12 s on 4 vCPUs (AMD EPYC).", "HSE06 single point with band energies (18 atoms, 49 k-points, bands at 3 k-points): 29 s on 16 vCPUs (AMD EPYC).", "HSE06 single point (72 atoms, 4 k-points, cell with vacuum): 18 min on 16 vCPUs (AMD EPYC).", "HSE06 single point (126 atoms, 3 k-points, cell with vacuum): 38 min on 32 vCPUs (Intel Xeon).", "HSE06 single point, unfinished (72 atoms, 4 k-points, cell with vacuum): 6.7 h on 16 vCPUs (AMD EPYC).", "Together these used 146 vCPU-hours.", "These runs were for 5 cuts of its faces together."]}}